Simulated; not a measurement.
{"formula": "SrLa3Mn3CrO12", "space_group": "R3", "property": "piezoelectric response", "method": {"name": "r²SCAN+U (U = 1.7 eV on Mn and 1 eV on Cr), from the Berry phases and stresses of strained cells, the Born charges and the vibrations at Γ, at 0 K, with those charges from Berry phases, and with the electronic permittivity in HSE06, in its magnetic order", "program": "dft", "known_error": "In our tests of r²SCAN on three crystals like wurtzite, d₃₃ was 2 to 20% from the measured one, and a soft crystal's coefficients, or those whose electrons' and atoms' parts largely cancel, can be much further off; none of those tests was on a magnet."}, "notes": ["Perturbation theory here doesn't take r²SCAN with spin, so the electronic permittivity, on which k² and g rest in part, is HSE06's. In our tests HSE06's electronic permittivity was 5% below the measured one in MnO, and 7 to 25% below PBEsol+U's in four oxides.", "The coefficients are the independent ones of one domain, in Voigt's notation, with x along a and y in the plane of a and b. e is for a held strain, and d for a free crystal. Both change sign in the inverted crystal.", "The remaining notes are on the crystal's structure and ground state.", "In our tests on oxides, the gap in r²SCAN with a U missed measured ones by 0.5 eV on average, and was about as often too wide as too narrow.", "r²SCAN+U can choose the wrong magnetic order, or give one to a crystal that really has none."], "caution": "Some of these results are doubtful; see the notes after them.", "structure": {"cell": {"a": 5.517, "c": 26.697}, "sites": [["Sr", "3a", 0, 0, 0.0002], ["La", "3a", 0, 0, 0.252], ["La", "3a", 0, 0, 0.4993], ["La", "3a", 0, 0, 0.7481], ["Mn", "3a", 0, 0, 0.3752], ["Mn", "3a", 0, 0, 0.6252], ["Mn", "3a", 0, 0, 0.8744], ["Cr", "3a", 0, 0, 0.1249], ["O", "9b", 0.0033, 0.5577, 0.4999], ["O", "9b", 0.0103, 0.5451, 0.0012], ["O", "9b", 0.114, 0.3405, 0.085], ["O", "9b", 0.1169, 0.3399, 0.5806]], "relaxed_in": "r²SCAN+U (U = 1.7 eV on Mn and 1 eV on Cr)", "starting_structure": "a calculated one from the Alexandria database"}, "values": {"largest_longitudinal_e_C_per_m2": null, "largest_longitudinal_d_pC_per_N": null, "largest_shear_d_pC_per_N": null, "size_of_hydrostatic_d_pC_per_N": null, "largest_longitudinal_g_mV_m_per_N": null, "largest_thickness_coupling_k2_percent": null, "largest_shear_thickness_coupling_k2_percent": null, "largest_clamped_film_e31f_C_per_m2": null, "largest_harvesting_figure_GPa": null, "e_C_per_m2": null, "d_pC_per_N": null}, "ground_state": {"method": "r²SCAN+U", "program": "dft", "energy_above_hull_meV_per_atom": 9, "magnetic_order": "ferrimagnetic"}, "notes_on_the_results": {"notes": ["Those differ slightly, which adds to the error of any difference between the runs, and can by itself fail a check.", "The numbers that follow are only as calculated, and are too unsure to count as results. A small error in the forces would change the coefficients e by more than a quarter, mostly through the vibration at 40 cm⁻¹. That vibration's kinetic energy is 87% O and 11% La.", "Piezoelectric stress coefficients, with x along a and y in the plane of a and b: e₁₁ = −0.88, e₁₄ = −0.67, e₁₅ = 0.47, e₂₂ = −0.05, e₃₁ = 0.06 and e₃₃ = −0.45 C/m². Strain coefficients, for a free crystal, as calculated but too unsure to count: d₁₁ = −15.9, d₁₄ = −22.0, d₁₅ = 13.0, d₂₂ = −1.8, d₃₁ = 0.6 and d₃₃ = −1.9 pC/N.", "Elastic constants, with the atoms free and no field: C₁₁ = 270, C₁₂ = 162, C₁₃ = 110, C₃₃ = 308, C₄₄ = 73.8, C₁₄ = −31.3 and C₁₅ = 11.8 GPa.", "The longitudinal e is largest in size along (x, y, z) = (−0.96, 0.00, 0.27), at +1.03 C/m². Of that, +0.06 comes from the electrons with the atoms held, and +0.97 from the atoms' shifts, to which the vibration at 40 cm⁻¹ (87% O and 11% La, by kinetic energy) gives +1.16.", "The coupling k² of a plate's longitudinal thickness vibration is too unsure to count as a result, since a strain or a vibration is so soft that a small error in its stiffness would change it by more than a quarter. A shear thickness vibration's k² is too unsure to count as a result, since a small error in the forces would change it by more than a quarter.", "A clamped film's transverse coefficient e₃₁,f is too unsure to count as a result, since a small error in the forces would change it by more than a quarter.", "The strain coefficients d are too unsure to count one by one, since together they would change by more than a quarter with C₁₁, C₂₂, … C₆₆ each 1 GPa stiffer and the vibrations stiffer by their likely error. Most of that change comes from the vibrations, the lowest of which is at 40 cm⁻¹. So stiffened, the largest longitudinal d would be 5.7 pC/N, a plate's largest voltage coefficient g would be 20.5 mV m/N and the largest shear coefficient would be 11.7 pC/N. The hydrostatic coefficient, which is the polarisation that an equal pressure on all sides gives, is less sensitive, and is 0.7 pC/N in size. For a field along the polar axis, in whichever sense gives the larger result, the least of the three principal strain coefficients is −0.6 pC/N. That is no further from zero than its error of 0.8 pC/N, so its sign isn't settled.", "Those oversensitive figures came out as follows: the longitudinal k² 1.4%, the shear k² 10.1%, e₃₁,f 2.01 C/m², e₃₁,f²/ε 14.3 GPa, the largest longitudinal d 17.6 pC/N, a plate's largest g 54.3 mV m/N and the largest shear coefficient 36.9 pC/N.", "A run warned that its k-mesh is coarse for the Berry phase, since the states at two neighbouring points overlap by only 0.74. So e and the figures that follow from it may be off, by an amount that we haven't tested.", "A comparison in PBEsol, with a U of 2.8 eV on Cr and 3.9 eV on Mn, on the crystal relaxed again, gave no result. With the atoms free, the lowest eigenvalue of the elastic constants, which counts a shear's constant twice, is −85.3 GPa. That rests on the vibration at 28 cm⁻¹, a small error in which would change it greatly, so the calculation can't tell whether the crystal is mechanically stable. That relaxation, and any run in PBEsol with phonons or Berry phases, count in this record's times, but not in its values."]}, "run_times": {"this_property": ["r²SCAN+U finite-difference Γ-point phonons with their ground state (20 atoms, 196 k-points, spin-polarised): 12 min on 16 vCPUs (AMD EPYC).", "r²SCAN+U single point with Berry-phase polarisation, 46 runs (20 atoms, spin-polarised): from 50 s (7×7×7 k-mesh) to 4.6 min (8×8×8 k-mesh) on 16 vCPUs, summing to 90 min.", "HSE06 single point (20 atoms, 32 k-points, spin-polarised): 43 s on 16 vCPUs (AMD EPYC).", "HSE06 DFPT permittivity and Born charges with their ground state (20 atoms, 32 k-points, further k-points of its own for the field's response, spin-polarised): 43 min on 32 vCPUs (Intel Xeon).", "r²SCAN+U finite-difference Γ-point phonons with their ground state (20 atoms, 864 k-points, spin-polarised): 87 min on 16 vCPUs (AMD EPYC).", "PBEsol+U single point, 3 runs (20 atoms, spin-polarised): from 14 s (25 k-points, light settings) to 24 s (49 k-points) on 4 vCPUs (AMD EPYC), summing to 53 s.", "PBEsol+U single point, 2 runs (20 atoms, spin-polarised): 21 s (196 k-points) and 23 s (200 k-points) on 16 vCPUs (AMD EPYC).", "PBEsol+U relaxation (20 atoms, 81 k-points, spin-polarised, 7 steps): 26 s on 16 vCPUs (AMD EPYC).", "PBEsol+U search for the lowest filling of the orbitals (20 atoms, 16 k-points, spin-polarised, light settings): 31 s on 4 vCPUs (AMD EPYC).", "PBEsol+U single point with band energies, 3 runs (20 atoms, 196 k-points, spin-polarised): from 32 s (bands at 45 k-points) to 38 s (bands at 101 k-points) on 16 vCPUs (AMD EPYC), summing to 1.8 min.", "PBEsol+U DFPT Γ-point phonons, permittivity and Born charges with their ground state (20 atoms, 196 k-points, further k-points of its own for the field's response, spin-polarised): 11 min on 16 vCPUs (Intel Xeon).", "PBEsol+U DFPT Γ-point phonons with their ground state (20 atoms, 864 k-points, spin-polarised): 13 min on 16 vCPUs (AMD EPYC).", "PBEsol+U single point with Berry-phase polarisation, 5 runs (20 atoms, 8×8×8 k-mesh, spin-polarised): 84 s to 4.4 min each on 16 vCPUs (Intel Xeon), summing to 16 min.", "Together these used 85 vCPU-hours."]}}